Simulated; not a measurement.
{"formula": "Ti2Sn(PO4)3", "space_group": "R-3c", "property": "orbital make-up of the electronic states", "method": {"name": "r²SCAN+U (U = 1.4 eV on Ti), with Löwdin's projections of the states", "program": "our DFT code", "known_error": "In our tests on eleven compounds of Cr to Ni, VASP's U, which acts on other orbitals than our DFT code's, gave the d states 1 to 9 points more of the valence edge, in one made the lowest empty state another band's, and moved the d states' centre up by up to 0.4 eV and the anion's p down by up to 0.6 in the five where those were compared, while another choice of orbitals often changes a share by 10 to 60% of itself."}, "notes": ["Our DFT code projects the states on free atoms' orbitals, made orthogonal by Löwdin's method, and our own script averages over energy, so counts and shares are approximate.", "A shell's centre is the mean energy of the middle 80% of its filled states, over all its element's atoms, and its marks are the means around their 10% and 90% points. Its count includes its share of the bonds, so a formally empty shell has one too.", "What a shell has below the lowest energy that is counted, as in the 2s bands of N, O and F, is left out, so its count can be short.", "Energies are from the valence-band top, and states are counted down to −12 eV, or −17 for Sn 5s. A shell may have gaps between its marks, so its centre is a mean and needn't be a level. Weight in a distant band can pull a mark far out, and the centre too.", "The U lowers the filled states of the shell that it acts on and raises the empty ones, so these figures depend on its size.", "The shares of the highest filled and the lowest empty state are means over any states that are degenerate with them. Those within 0.3 eV can differ, since a flatter band nearby can outweigh that state.", "The rest of the states lies in shells that aren't named, such as most elements' outer s, or in no orbital, as between the atoms. Most metals' empty p shells aren't projected on, so their neighbours' counts and shares take in part of that weight.", "These states are calculated without spin–orbit coupling, which would split Sn 5p.", "The remaining notes are on the crystal's structure and ground state.", "r²SCAN+U can choose the wrong magnetic order, or give one to a crystal that really has none.", "A U can give moments to a compound with one d electron that really has none, as it does the metal SrVO₃, and VO₂, whose ions really pair."], "caution": "The crystal's structure or ground state is in some doubt; see the notes after the results.", "structure": {"cell": {"a": 8.596, "c": 22.45}, "sites": [["Ti", "12c", 0, 0, 0.149], ["Sn", "6b", 0, 0, 0], ["P", "18e", 0.2893, 0, 0.25], ["O", "36f", 0.0237, 0.2028, 0.1938], ["O", "36f", 0.0245, 0.19, 0.9112]], "relaxed_in": "r²SCAN+U (U = 1.4 eV on Ti)", "starting_structure": "a calculated one from the Materials Project"}, "values": {"filled_shells": {"Ti 3d": {"electrons_per_atom": 2.0, "centre_eV": -5.2, "lower_mark_eV": -9.3, "upper_mark_eV": -0.1}, "Sn 5s": {"electrons_per_atom": 1.9, "centre_eV": -5.46, "lower_mark_eV": -9.6, "upper_mark_eV": -2.3}, "Sn 5p": {"electrons_per_atom": 0.8, "centre_eV": -6.28, "lower_mark_eV": -9.7, "upper_mark_eV": -4.1}, "P 3p": {"electrons_per_atom": 1.0, "centre_eV": -7.89, "lower_mark_eV": -9.0, "upper_mark_eV": -5.2}, "O 2p": {"electrons_per_atom": 5.0, "centre_eV": -5.65, "lower_mark_eV": -9.1, "upper_mark_eV": -3.3}}, "shares_within_0.3_eV_of_the_valence_band_top_percent": {"Ti 3d": 84, "O 2p": 10, "P 3p": 2, "Sn 5p": 1, "the rest": 4}, "shares_within_0.3_eV_of_the_conduction_band_bottom_percent": {"Ti 3d": 80, "O 2p": 16, "P 3p": 1, "Sn 5p": 1, "the rest": 3}, "shares_of_the_highest_filled_state_percent": {"Ti 3d": 83, "O 2p": 11, "P 3p": 2, "the rest": 4}, "shares_of_the_lowest_empty_state_percent": {"Ti 3d": 81, "O 2p": 13, "Sn 5p": 1, "P 3p": 1, "the rest": 3}, "other_spins_edge_below_the_valence_band_top_eV": 2.19, "other_spins_edge_above_the_conduction_band_bottom_eV": 1.18, "top_and_bottom_have_opposite_spins": false}, "ground_state": {"method": "r²SCAN+U", "program": "our DFT code", "energy_above_hull_meV_per_atom": 24, "magnetic_order": "ferromagnetic", "kind_of_order_is_decided_in_this_method": false}, "notes_on_the_results": {"notes": ["The remaining notes are on the crystal's structure and ground state.", "The magnetic order is undecided, since the lowest states are too close to rank with confidence.", "The electrons with a U may settle in several states, and this is the lowest that a search found in this cell."]}, "run_times": {"this_property": ["Our DFT code, r²SCAN+U single point with density of states (36 atoms, 4×4×4 k-mesh, 8×8×8 k-mesh for the density of states, spin-polarised): 1.9 min on 16 vCPUs (AMD EPYC)."]}}